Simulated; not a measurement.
{"formula": "GaTe0.114S0.886", "space_group": "P6_3/mmc", "property": "random alloy", "of": {"alloy": "GaTe1-xSx", "x": 0.886}, "method": {"name": "r²SCAN+rVV10 on a special quasirandom cell of 88 atoms, at 0 K and without the entropy of mixing; the gap is HSE06's without spin–orbit coupling, self-consistent on one k-point, plus what a dense mesh adds in the end members, and with degenerate band edges averaged", "program": "The DFT code, and icet 4.0 for the arrangement", "known_error": "In our tests on 150 semiconductors to which it gave 1 to 4 eV, HSE06 missed the measured gap by 0.3 eV on average, and was up to about 1 eV too narrow in ionic ones."}, "notes": ["The distances are means over each shared site's 3 nearest atoms in the structure that is given, and leave out any bond that the cell has formed since."], "caution": "Some of these results are doubtful; see the notes after them.", "structure": {"cell": {"a": 3.631, "c": 15.996}, "sites": [["Ga", "4f", "1/3", "2/3", 0.1739], [{"Te": 0.114, "S": 0.886}, "4f", "1/3", "2/3", 0.6055]], "relaxed_in": "r²SCAN+rVV10", "starting_structure": "one between the relaxed GaTe and GaS, both begun in the structure of GaTe, which is a calculated one from the Materials Project"}, "values": {"band_gap_eV": 2.25, "band_gap_with_spin_orbit_eV": 2.24, "gap_type": "indirect", "valence_top_at": "Γ", "conduction_bottom_at": "M", "least_direct_gap_eV": 2.52, "gaps_to_the_conduction_edge_at_other_points_eV": {"K": 2.42}, "bowing_at_this_x_eV": null, "end_members_gaps_in_this_structure_eV": {"GaTe": 0.89, "GaS": 2.33}, "mixing_energy_meV_per_atom": 15.6, "interaction_parameter_eV_per_shared_site": 0.309, "formation_energy_eV_per_atom": -0.718, "density_g_per_cm3": 4.1, "volume_Å3_per_atom": 22.83, "volume_above_vegards_law_percent": 1.5, "mean_lengths_of_the_given_structures_bonds_Å": {"Ga–Te": 2.61, "Ga–S": 2.34}}, "ground_state": {"method": "r²SCAN+rVV10", "program": "dft", "energy_above_hull_meV_per_atom": 16}, "notes_on_the_results": {"notes": ["The cell didn't keep the structure that is given, since the atoms of one kind of site moved 0.13 Å together, so its values are those of a distorted form.", "The bowing has no value, since the cell left the end members' symmetry. Taken as they stand, the gaps would give −0.86 eV.", "The structure is the supercell's average, in GaTe's symmetry, and the atoms lie up to 0.38 Å from its sites. A learned potential took the relaxation's first steps, and DFT finished it.", "The formation energy is relative to α-Ga, orthorhombic S₈ and trigonal Te."]}, "run_times": {"this_property": ["r²SCAN+rVV10 single point, 2 runs (8 atoms, 72 k-points): 8 s and 11 s (spin-polarised) on 4 vCPUs (AMD EPYC).", "r²SCAN+rVV10 relaxation (8 atoms, 98 k-points, 7 steps): 13 s on 4 vCPUs (AMD EPYC).", "r²SCAN+rVV10 relaxation (8 atoms, 243 k-points, 5 steps): 6 s on 16 vCPUs (AMD EPYC).", "r²SCAN+rVV10 single point with band energies (8 atoms, 128 k-points, bands at 79 k-points): 7 s on 16 vCPUs (AMD EPYC).", "r²SCAN+rVV10 single point with band energies, 2 runs (8 atoms, 128 k-points): 10 s (bands at 10 k-points) and 12 s (bands at 18 k-points) on 4 vCPUs (AMD EPYC).", "r²SCAN+rVV10+SOC single point with band energies (8 atoms, 72 k-points, bands at 9 k-points): 7 s on 16 vCPUs (AMD EPYC).", "The learned potential PET-MAD, first guess at the structure, which DFT may not use (8 atoms): 18 s on 4 vCPUs (Intel Xeon).", "r²SCAN+rVV10 single point, 3 runs (8 atoms): from 13 s to 17 s (both of those: 88 k-points) on 4 vCPUs, summing to 47 s.", "r²SCAN+rVV10 relaxation (8 atoms, 98 k-points, 7 steps): 22 s on 4 vCPUs (Intel Xeon).", "r²SCAN+rVV10 relaxation, 2 runs: 8 s (8 atoms, 363 k-points, 4 steps) and 2.3 min (88 atoms, 2×2×2 k-mesh, 6 steps) on 16 vCPUs (Intel Xeon).", "r²SCAN+rVV10 single point with band energies, 4 runs (8 atoms): from 6 s (11 k-points, bands at 3 k-points) to 12 s (98 k-points, bands at 53 k-points) on 4 vCPUs, summing to 37 s.", "r²SCAN+rVV10 single point with band energies (88 atoms, 1 k-point, bands at 5 k-points): 54 s on 16 vCPUs (Intel Xeon).", "The learned potential PET-MAD, relaxations of the shaken end members, with the choice of their supercell (88 atoms): 27 s on 4 vCPUs (Intel Xeon).", "HSE06 single point with band energies, 4 runs (8 atoms, bands at 3 k-points): from 13 s (11 k-points) to 44 s (98 k-points) on 16 vCPUs, summing to 1.8 min.", "icet and the learned potential PET-MAD, search for a special quasirandom structure, and its relaxation to start DFT from (88 atoms): 55 s on 4 vCPUs (Intel Xeon).", "r²SCAN+rVV10+SOC single point with band energies, 2 runs (8 atoms, 11 k-points, bands at 3 k-points): 14 to 19 s each on 4 vCPUs.", "r²SCAN+rVV10+SOC single point with band energies (88 atoms, 1 k-point, bands at 2 k-points): 48 s on 16 vCPUs (AMD EPYC).", "HSE06 single point with unfolded bands (88 atoms, 1 k-point, bands at 3 k-points): 60 min on 16 vCPUs (Intel Xeon).", "Together these used 18 vCPU-hours.", "Of these, the runs added for a random alloy's supercell (methods run: r²SCAN+rVV10, a learned potential, HSE06, r²SCAN+rVV10+SOC) used 18 vCPU-hours.", "A calculation may also rest on runs that weren't added for it.", "Its runs, timed or not, include those on its pure end members."]}}